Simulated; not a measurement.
{"formula": "Ba2Au3InGe4", "space_group": "P-4m2", "property": "plasma frequency and Fermi velocity", "method": {"name": "r²SCAN", "program": "Our DFT code and BoltzTraP2 26.3.1", "known_error": "In our tests on 28 metals, its plasma frequencies missed the measured ones by 13% in the median and were mostly too high, most of all in the magnets Fe and FeSn, at 1.7 and 2.6 times the measured."}, "notes": ["BoltzTraP2 interpolated the bands from 1440 irreducible k-points. The sums over the Fermi surface are at 300 K, without spin–orbit coupling. The plasma frequency is Drude's, unscreened. All electrons are taken to have one mean free path λ, which isn't calculated. Correlations that make electrons heavier are left out."], "structure": {"cell": {"a": 4.618, "c": 10.96}, "sites": [["Ba", "2g", 0, 0.5, 0.2582], ["Au", "1a", 0, 0, 0], ["Au", "2g", 0, 0.5, 0.6187], ["In", "1b", 0.5, 0.5, 0], ["Ge", "1c", 0.5, 0.5, 0.5], ["Ge", "1d", 0, 0, 0.5], ["Ge", "2g", 0, 0.5, 0.8572]], "relaxed_in": "r²SCAN", "starting_structure": "a calculated one from the Alexandria database"}, "values": {"plasma_frequency_eV": 4.05, "rms_fermi_velocity_1e5_m_per_s": 6.89, "resistivity_times_mean_free_path_1e-16_ohm_m2": 21.9, "lowest_plasma_frequency_eV": 2.47, "highest_plasma_frequency_eV": 4.64, "resistivity_times_mean_free_path_along_best_axis_1e-16_ohm_m2": 17.1, "resistivity_times_mean_free_path_along_worst_axis_1e-16_ohm_m2": 49.5}, "ground_state": {"method": "r²SCAN", "program": "our DFT code", "energy_above_hull_meV_per_atom": 17, "magnetic_order": "none"}, "repeats": [{"of": "a sum over the Fermi surface", "report": ["Fermi surface at 300 K, on the structure that our DFT code relaxed, by BoltzTraP2 on VASP's bands in r²SCAN without spin–orbit coupling.", "The plasma frequency is 4.65 eV in the ab plane and 2.47 along c, with a root mean square of 4.05. The root-mean-square velocity is 6.88 × 10⁵ m/s. On its own k-mesh and at 300 K, this sum has 0.31 states per eV and atom at the Fermi level.", "With one mean free path for all electrons, the resistivity times that path is 17.1 × 10⁻¹⁶ Ω m² in the ab plane and 49.3 along c, with a harmonic mean of 21.9.", "Each run chooses its own uniform k-mesh, which here has 18,502 points, so part of any difference from another run may be the mesh's."], "run_times": {"this_calculation": ["BoltzTraP2, band interpolation and Boltzmann transport, 5 runs (10 atoms, 4 bands): from 4 s (40 irreducible k-points) to 13 s (1,440 irreducible k-points) on 4 vCPUs, summing to 35 s."]}}], "notes_on_the_results": {"notes": ["The plasma frequency is 4.64 eV in the ab plane and 2.47 along c, with a root mean square of 4.05. On their own k-mesh, these sums have 0.31 states per eV and atom at the Fermi level.", "The resistivity times λ is 17.1 × 10⁻¹⁶ Ω m² in the ab plane and 49.5 along c, with a harmonic mean of 21.9."]}, "run_times": {"this_property": ["Our DFT code, r²SCAN single point with band energies (10 atoms, 196 k-points, bands at 40 k-points): 27 s on 4 vCPUs (AMD EPYC).", "Our DFT code, r²SCAN single point with band energies, 8 runs (10 atoms, 196 k-points): from 13 s (bands at 98 k-points) to 61 s (bands at 1,440 k-points) on 16 vCPUs (AMD EPYC), summing to 4.5 min.", "BoltzTraP2, band interpolation and Boltzmann transport, 5 runs (10 atoms, 4 bands): from 5 s (40 irreducible k-points) to 21 s (1,440 irreducible k-points) on 4 vCPUs (AMD EPYC), summing to 43 s.", "Together these used 77 vCPU-minutes."]}}